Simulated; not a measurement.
{"formula": "KAl3(SO4)2(OH)6", "space_group": "R-3m", "property": "the elastic constants, and the bulk, shear and Young's moduli, in a hybrid", "method": {"name": "small strains in a hybrid, starting from the crystal as relaxed in HSEsol", "program": "dft", "run_in": "HSEsol", "as_run": ["The DFT code strained the relaxed crystal in HSEsol. Its stresses are corrected for a coarse k-mesh by runs of r²SCAN."], "by_quantity": ["bulk modulus: HSEsol, Hill's mean"], "in_general": "The crystal is strained slightly along each independent direction, in the hybrid that relaxed it and its own magnetic order. Each cell's atoms are relaxed on a coarse k-mesh, and r²SCAN's change of stress on a fine one corrects for that, except in a magnetic or correlated insulator, or where a strain nearly closes r²SCAN's gap. The moduli are Hill's means at 0 K. The DFT code relaxes the crystal and each strained cell's atoms, and gives the stresses. Our own scripts combine them and fit the constants."}, "notes": ["The DFT code strained the relaxed crystal in HSEsol. Its stresses are corrected for a coarse k-mesh by runs of r²SCAN."], "structure": {"cell": {"a": 6.947, "c": 17.091}, "sites": [["K", "3a", 0, 0, 0], ["Al", "9d", 0.5, 0, 0.5], ["H", "18h", 0.1364, 0.8636, 0.5541], ["S", "6c", 0, 0, 0.3037], ["O", "6c", 0, 0, 0.3885], ["O", "18h", 0.1151, 0.8849, 0.7258], ["O", "18h", 0.1264, 0.8736, 0.14]], "relaxed_in": "HSEsol", "starting_structure": "a measured one from the Crystallography Open Database"}, "values": {"bulk_modulus_in_GPa": 65, "shear_modulus_in_GPa": 53, "Young's_modulus_in_GPa": 126}, "notes_on_the_results": {"notes": ["Elastic constants in GPa (atoms relaxed under strains of about 1%, x along a and y in the plane of a and b): C₁₁ = 195, C₁₂ = 48.9, C₁₃ = 24.9, C₃₃ = 71.6, C₄₄ = 44.2, C₁₄ = 3.2.", "A polycrystal, by Hill's mean: bulk modulus 64.9 GPa, shear modulus 53.3 GPa, Young's modulus 126 GPa, Poisson's ratio 0.18.", "Held at the hybrid's lattice and not its own, and with its atoms relaxed, r²SCAN gives a bulk modulus of 73.8 GPa and a shear modulus of 56.9 GPa."]}, "run_times": {"this_calculation": ["r²SCAN relaxation in a fixed cell for the elastic constants, 5 runs (26 atoms, 108 k-points): from 10 s to 21 s (both of those: 6 steps) on 16 vCPUs, summing to 81 s.", "HSEsol relaxation in a fixed cell for the elastic constants, 4 runs (26 atoms, 16 k-points): from 97 s to 3.8 min (both of those: 5 steps) on 16 vCPUs, summing to 9.3 min.", "r²SCAN single point for the elastic constants, 4 runs (26 atoms, 16 k-points): 5 s each on 4 vCPUs (AMD EPYC), summing to 20 s.", "r²SCAN single point for the elastic constants, 4 runs (26 atoms, 108 k-points): 5 to 12 s each on 16 vCPUs, summing to 30 s.", "Together these used 3.0 vCPU-hours."]}}